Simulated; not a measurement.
{"formula": "La2TiPd3As4", "space_group": "P-4m2", "property": "magnetocrystalline anisotropy and orbital moments", "method": {"name": "r²SCAN with spin–orbit coupling, in the projected form, by second variation, summed by tetrahedra", "program": "dft", "known_error": "On 20 ferromagnetic metals in our tests, given their measured structures and orders, it had the measured easy direction for 16 and the anisotropy constant within a factor of two for 10, but another order can reverse its sign. r²SCAN has no unique form for spins that can tilt. On 60 random magnets with small cells, in the DFT code but with smearing, older PAW data and coarser k-meshes, the spin–orbit part in its multicollinear form, which we trust less, differed from the projected form's by a median of 21%, and had the other sign for 6. In the projected form, second variation came within 10% of self-consistent runs for 56 of the 58 of those that had both."}, "notes": ["The anisotropy is for 0 K, and includes the dipolar energy. We haven't tested the orbital moments against measurements.", "An element's sites are numbered as they come in the structure.", "The remaining notes are on the crystal's structure and ground state.", "r²SCAN can give a metal moments that are too large, or that the real one lacks, and can choose the wrong order."], "caution": "The crystal's structure or ground state is in some doubt; see the notes after the results.", "structure": {"cell": {"a": 4.416, "c": 10.293}, "sites": [["La", "2g", 0, 0.5, 0.2679], ["Ti", "1a", 0, 0, 0], ["Pd", "1b", 0.5, 0.5, 0], ["Pd", "2g", 0, 0.5, 0.6198], ["As", "1c", 0.5, 0.5, 0.5], ["As", "1d", 0, 0, 0.5], ["As", "2g", 0, 0.5, 0.865]], "relaxed_in": "r²SCAN", "starting_structure": "a calculated one from the Alexandria database"}, "values": {"anisotropy_constant_MJ_per_m3": -0.093, "anisotropy_energy_meV_per_magnetic_atom": -0.12, "easy_plane_at_right_angles_to": "c", "direction_is_clear_of_the_k_point_error": true, "spin_magnetisation_T": 0.07, "orbital_moments_μB": {"spins along c": {"La": -0.007, "Ti": -0.011, "Pd1": 0.006, "Pd2": 0.002}, "spins along a": {"La": -0.007, "Ti": -0.033, "Pd1": -0.001, "Pd2": 0.002}}}, "ground_state": {"method": "r²SCAN", "program": "dft", "energy_above_hull_meV_per_atom": 111, "magnetic_order": "ferromagnetic", "kind_of_order_is_decided_in_this_method": false}, "notes_on_the_results": {"notes": ["Spin–orbit coupling is added to the collinear state by second variation. In r²SCAN the spin moments within atomic spheres are La 0.05, Ti 0.88, As3 −0.04 μB.", "The spins lie in the plane at right angles to c. Along c they cost 0.117 meV per magnetic atom more, so K = −0.093 MJ/m³, to within about 0.033 from the k-points and how they are summed.", "In meV per magnetic atom, the energy along a less that along c is made of −0.104 from spin–orbit coupling in second variation with smearing, −0.010 from removing the smearing and −0.002 from the dipolar fields between the atoms (without a sample's shape). Half the change in each element's spin–orbit energy is La −0.045, Ti −0.052, Pd +0.039, As −0.043. That splits what two elements cause together equally between them, and would add up to the first part if second order were exact.", "Orbital moments are means over a site's atoms, projected on orthogonalised (Löwdin) atomic orbitals, in second variation, and positive where parallel to the atom's spin.", "The anisotropy field 2|K|/M would be 3.34 T, but no field, magnetic hardness or energy product is given as a value where μ₀M is under 0.2 T.", "The dipolar part is summed over the spin density of the run without spin–orbit coupling. It leaves out each atom's field on itself, taking an atom to be all the points that lie nearest to it. With touching spheres as the atoms, it would be −0.001 meV per magnetic atom, in place of −0.002.", "In its projected form, r²SCAN sees the spin density only along the direction that is being tested, so a tilt of the spins away from that direction has no exchange field.", "The finest k-mesh has 1,728 points. The directions' energies are summed on it by tetrahedra, which have no smearing but converge more slowly with the k-mesh. The density, the spin and orbital moments and the elements' shares have a Gaussian smearing of 0.1 eV. The PAW data and the cutoff, of 429 eV, are the defaults of the DFT code.", "The remaining notes are on the crystal's structure and ground state.", "The magnetic order is undecided, since the lowest states are too close to rank with confidence."]}, "run_times": {"this_property": ["r²SCAN single point (10 atoms, 216 k-points, spin-polarised): 36 s on 4 vCPUs (Intel Xeon).", "NumPy and SciPy, dipolar sum over the spin density: 6 s on 4 vCPUs (Intel Xeon).", "r²SCAN single point with force-theorem magnetic anisotropy, continued from the converged state (10 atoms, 216 k-points, 1,728-point k-mesh for the non-self-consistent bands, spin-polarised): 5.2 min on 4 vCPUs (Intel Xeon).", "Together these used 24 vCPU-minutes."]}}